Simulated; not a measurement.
{"formula": "H", "space_group": "Pa-3", "property": "lattice thermal conductivity", "of": {"temperature_K": 300}, "method": {"name": "the phonons' Boltzmann equation with three-phonon, four-phonon and isotope scattering, and wave-like tunnelling between branches, on forces from r²SCAN+rVV10", "program": "The DFT code, phono3py 4.13 and FourPhonon 1.3, with our own scripts for the force constants", "known_error": "In our tests near 300 K, some in PBEsol, crystals that were too anharmonic for this method or had imaginary modes came out at 0.3 to 4 times the measured value."}, "notes": ["Wavevectors q are in the reciprocal axes of the conventional cell.", "The remaining notes are on the crystal's structure and ground state.", "In a crystal of molecules, the gap in r²SCAN+rVV10 was typically 35 to 45% narrower than by G₀W₀ in our tests."], "caution": "Some of these results are doubtful; see the notes after them.", "structure": {"cell": {"a": 4.563}, "sites": [["H", "8c", 0.047, 0.047, 0.047]], "relaxed_in": "r²SCAN+rVV10", "starting_structure": "a calculated one from the Materials Cloud three-dimensional crystals database, as copied in the data set Massive Atomic Diversity"}, "values": {"conductivity_W_per_m_K": null}, "ground_state": {"method": "r²SCAN+rVV10", "program": "dft", "energy_above_hull_meV_per_atom": 0, "magnetic_order": "none"}, "notes_on_the_results": {"notes": ["The conductivity isn't settled, since in displacements as large as thermal motion's at 300 K the cubic forces are 51.6% of the harmonic ones, and we trust force constants of the lattice at rest only up to 30%. The fitted force constants give no imaginary phonon.", "Its phonons' widths are on average 100.0% of their frequencies, counting none as over 100%, where we trust this perturbation theory only up to 8%. Without four-phonon scattering, whose calculated rates are unsure once they are so high, the mean width would be 17.5%. Much of the heat would pass by tunnelling between modes, which this method overestimates in a crystal of weakly bound layers, chains or molecules. The solution itself came to 0.04 W/(m K), as a mean over directions. That and the figures below may be far off, and count as no values. In our tests, crystals that were too anharmonic mostly came out at 0.4 to 0.9 times their measured conductivities, but CuI at 4 times. The force constants were fitted to the forces in 78 randomly displaced supercells.", "The heat capacity is 2.76 MJ/(m³ K). In displacements as large as classical thermal motion's, the cubic forces are 52% of the harmonic ones. The strongest bonds set that figure, which says little of a loosely held atom. Over all the modes, most of which carry little heat, the phonons' widths are on average 100.0% of their frequencies, and would be 17.5% without four-phonon scattering. Four-phonon collisions make 100% of the scattering of those that carry the heat.", "Half of the heat is carried by phonons below 37 cm⁻¹, and nine tenths below 82, in a spectrum that reaches 4417 and whose widest gap runs from 257 to 4402. Half is carried by free paths of over 0.00 nm, in modes that hold 0.24% of the heat capacity. Half is carried by phonons that are faster than 3.3 km/s, and half by those that live longer than 0.00 ps. These medians follow whichever modes still carry the heat, so more scattering can raise them.", "By frequency, 50% of the heat is carried below 40 cm⁻¹, and from there, in steps of 20 cm⁻¹, the shares are 30, 10, 5 and 4%, with 2% above 120. By branch, counted from the lowest at each wavevector, the first 6 carry 35, 31, 31, 1, 0 and 0%, and the other 18 together 1%.", "These are the 8 modes with the largest shares of the heat on this mesh of 1,331 wavevectors, each with its number of equivalent wavevectors, its frequency, speed and lifetime, and their joint share: branch 3 at q = (1/11, 0, 0), ×6, 24 cm⁻¹, 3.6 km/s, 0.00 ps, 13.5%; branch 2 at q = (1/11, 0, 0), ×6, 22 cm⁻¹, 3.3 km/s, 0.00 ps, 11.3%; branch 3 at q = (1/11, 1/11, 0), ×12, 41 cm⁻¹, 4.3 km/s, 0.00 ps, 7.3%; branch 2 at q = (1/11, 1/11, 0), ×12, 31 cm⁻¹, 3.3 km/s, 0.00 ps, 6.3%; branch 1 at q = (1/11, 0, 0), ×6, 22 cm⁻¹, 3.3 km/s, 0.00 ps, 6.0%; branch 1 at q = (1/11, 1/11, 0), ×12, 21 cm⁻¹, 2.2 km/s, 0.00 ps, 5.3%; branch 1 at q = (2/11, 1/11, 1/11), ×24, 41 cm⁻¹, 2.6 km/s, 0.00 ps, 3.0%; branch 1 at q = (2/11, 0, 1/11), ×12, 37 cm⁻¹, 3.0 km/s, 0.00 ps, 2.1%. The modes nearest Γ also stand for the longer waves that the mesh misses, so their shares, and those of the lowest frequencies, depend on the mesh. The four-phonon rates are sampled at random, so the lifetime and share of a mode that is scattered mostly that way can be far off.", "It would be the same with one isotope of each element, and the same by relaxation times. Tunnelling between modes gives 100% of it, or 0.04 W/(m K), which is left out of the shares of the heat above. In grains of 100 nm, whose walls scatter every phonon, it is 0.04 W/(m K), or 100% as much. That includes 0.04 W/(m K) of tunnelling, which was calculated again with the walls' scattering added to the modes' widths. Of the heat in those grains, tunnelling aside, half is carried below 37 cm⁻¹ and nine tenths below 82, and the lowest three branches carry 98%. Tunnelling isn't calculated again for the mean value with one isotope of each element, but is held at 0.04 W/(m K). No value is given without four-phonon scattering, since it came out over three times as high or unphysical, as can happen where a mode has almost no three-phonon decay on the mesh.", "By the fitted force constants, the lowest optical mode at Γ is 124 cm⁻¹; and the lowest mode of the waves that double the cell, at X, is 108 cm⁻¹, moving the atoms mostly across the wavevector.", "At 300 K its phonons are strongly damped. Heat then also shifts their frequencies, which is left out, and can change the value by a third or more. The widths and the four-phonon share may be too high, and the conductivity too low, since the crystal has stiff bonds, with phonons up to 4417 cm⁻¹, and where such bonds swing, as in a molecular ion, this method can overstate four-phonon scattering. Hydrogen's zero-point motion is large, and its effect on the force constants is left out. In our test, r²SCAN gave LiH 1.5 times its measured conductivity, and NaH 3 times a pressed pellet's.", "A separate calculation of its harmonic spectrum, by frozen waves, found no imaginary mode at its own wavevectors."]}, "run_times": {"this_property": ["Drawing of randomly displaced supercells: 1 s on 4 vCPUs (AMD EPYC).", "r²SCAN+rVV10 single point, 68 runs: from 3 s (24 atoms, 60 k-points) to 10 s (40 atoms, 16 k-points) on 16 vCPUs, summing to 5.2 min.", "r²SCAN+rVV10 single point, 14 runs (24 atoms): from 5 s to 6 s (both of those: 24 k-points) on 4 vCPUs, summing to 71 s.", "phono3py and FourPhonon, phonon Boltzmann transport with three-phonon scattering and randomly sampled four-phonon processes, after a fit of force constants to given forces (8 atoms, 1,331 three-phonon q-points): 2.3 min on 16 vCPUs (AMD EPYC).", "Together these used 2.1 vCPU-hours."]}}